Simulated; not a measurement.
{"formula": "AgAuI2Cl2", "space_group": "C2/c", "property": "one free layer's structure and bands, and the energy to peel it off the crystal", "method": {"name": "r²SCAN+rVV10, with HSE06 for the gap that is marked so", "program": "dft", "known_error": "In our tests its exfoliation energies lay within the wide scatter of measurements for three crystals and 35% under the one measurement for a fourth, the gaps of 11 monolayers were on average a fifth narrower than tunnelling spectra give on a substrate (which itself narrows them), and the ionisation energies of three dichalcogenides were within 0.15 eV of the usual values on a substrate, so that with the narrow gaps their affinities came out 0.4 to 0.6 eV too large, while wide-gap BN's ionisation energy was 1.5 eV too small. Those tests were all without HSE06."}, "notes": ["X lies along the layer's a, and Y along its b.", "The layer's other figures leave out spin–orbit coupling.", "The shortest contact between the crystal's layers is I–I.", "The layer was relaxed with about 14 Å of vacuum between its images, keeping its symmetry, and wasn't tested for distortions or unstable vibrations. Its cell is converged to about 0.3% by its stress, with any steps made between relaxations in fixed cells.", "The space group and the ground state are the bulk crystal's, as are the sizes of the errors in the later notes, though their warnings about the method hold for the layer too.", "The remaining notes are on the crystal's structure and ground state.", "r²SCAN+rVV10 puts Cu's and Ag's filled d levels too high, so such a compound's gap is typically 1 to 2 eV too narrow, and can close."], "caution": "Some of these results are doubtful; see the notes after them.", "values": {"exfoliation_energy_meV_per_Å2": 16.1, "exfoliation_energy_meV_per_atom": 79, "layer_band_gap_eV": 0.93, "layer_gap_is_direct": null, "layer_least_direct_gap_eV": 0.95, "layer_least_direct_gap_at": "X", "layer_band_gap_hse06_eV": 1.73, "layer_band_gap_with_spin_orbit_eV": 0.94, "layer_ionisation_energy_eV": 6.3, "layer_electron_affinity_eV": 5.37, "layer_magnetic_order": "none", "layer_thickness_between_outermost_nuclei_Å": 3.54, "layer_strain_when_freed_percent": {"least": -1.7, "greatest": 0.0}, "layer_spacing_in_the_crystal_Å": 6.03, "shortest_contact_between_layers_Å": 3.65}, "structure": {"free_layer": {"layer_group_in_its_standard_setting": "p2/b11", "cell": {"a": 4.313, "b": 13.392, "gamma": 90.0}, "columns": ["element", "x", "y", "height_Å"], "atoms": [["Ag", 0.0384, 0.25, 0.0], ["Ag", 0.9617, 0.75, 0.0], ["Au", 0.5, 0.0, 0.0], ["Au", 0.5, 0.5, 0.0], ["I", 0.1637, 0.8999, -1.77], ["I", 0.8363, 0.3999, -1.77], ["I", 0.1637, 0.6001, 1.77], ["I", 0.8363, 0.1001, 1.77], ["Cl", 0.4661, 0.14, -1.352], ["Cl", 0.5339, 0.64, -1.352], ["Cl", 0.4661, 0.36, 1.352], ["Cl", 0.5339, 0.86, 1.352]], "relaxed_in": "r²SCAN+rVV10"}, "bulk_crystal": {"cell": {"a": 13.252, "b": 4.388, "c": 13.389, "beta": 114.53}, "sites": [["Ag", "4e", 0, 0.4456, 0.25], ["Au", "4a", 0, 0, 0], ["I", "8f", 0.1433, 0.3597, 0.6551], ["Cl", "8f", 0.1124, 0.0243, 0.4057]], "relaxed_in": "r²SCAN+rVV10", "starting_structure": "a calculated one, made by putting other elements into a structure from the Materials Project or the Crystallography Open Database and relaxing it with the learned potential PET-OMat"}}, "ground_state": {"method": "r²SCAN+rVV10", "program": "dft", "energy_above_hull_meV_per_atom": 5, "magnetic_order": "none"}, "notes_on_the_results": {"notes": ["The layer's gap comes out indirect, with its valence top at X and its conduction bottom at S, but by under 0.1 eV, too little for the method to settle.", "In HSE06, by the DFT code, at the same positions and without spin–orbit coupling, the layer's gap is 1.73 eV, direct or nearly so. The crystal's gap in HSE06 is 1.50 eV.", "In the DFT code's r²SCAN+rVV10, the layer's gap is 0.94 eV with spin–orbit coupling and 0.93 eV without."]}, "run_times": {"this_property": ["r²SCAN+rVV10 single point, 12 runs (12 atoms, 126 k-points): 8 to 24 s each on 16 vCPUs, summing to 3.5 min.", "r²SCAN+rVV10 single point, 3 runs (12 atoms): from 21 s (12 k-points) to 42 s (21 k-points, cell with vacuum) on 4 vCPUs (Intel Xeon), summing to 98 s.", "r²SCAN+rVV10 relaxation in a fixed cell, 5 runs (12 atoms, 21 k-points, cell with vacuum): from 12 s (4 steps) to 27 s (6 steps) on 16 vCPUs, summing to 83 s.", "r²SCAN+rVV10 single point with band energies, 6 runs (12 atoms, 21 k-points, cell with vacuum): from 17 s to 30 s (both of those: bands at 18 k-points) on 16 vCPUs, summing to 2.4 min.", "HSE06 single point with band energies (12 atoms, 6 k-points, bands at 7 k-points, cell with vacuum): 24 s on 32 vCPUs (AMD EPYC).", "HSE06 single point with band energies (12 atoms, 40 k-points, bands at 5 k-points): 46 s on 16 vCPUs (Intel Xeon).", "r²SCAN+rVV10+SOC single point with band energies (12 atoms, 12 k-points, bands at 13 k-points): 48 s on 16 vCPUs (Intel Xeon).", "Together these used 2.7 vCPU-hours."]}}